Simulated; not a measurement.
{"formula": "BP", "space_group": "F-43m", "property": "relaxed structure and ground state", "method": {"name": "LDA", "program": "dft", "in_general": "The crystal is relaxed with density functional theory in a plane-wave PAW code, using LDA, the local density approximation, with spin. DFT starts from a learned potential's guess (PET-MAD or PET-OMat) where that lies near the starting structure, and from the starting structure too where the guess goes far. A few collinear magnetic orders are tried wherever a moment survives, and the relaxation keeps the starting symmetry unless such an order lowers it. All this is at 0 K, for perfectly ordered crystals, without zero-point energy, spin–orbit coupling, a Hubbard U or long-range dispersion forces.", "caveats": ["Its PAW files were made for PBE, and in tests two programs' LDA formation energies typically differed by 0.01 eV per atom, and by 0.02 in oxides."]}, "values": {"volume_Å3_per_atom": 11.32, "density_g_per_cm3": 3.06, "formation_energy_eV_per_atom": -0.453, "band_gap_eV": 1.14, "least_direct_gap_eV": 3.43, "magnetic_order": "none"}, "structure": {"cell": {"a": 4.491}, "sites": [["B", "4a", 0, 0, 0], ["P", "4c", 0.25, 0.25, 0.25]], "relaxed_in": "LDA", "starting_structure": "a measured one from the Crystallography Open Database", "before_relaxation": {"space_group": "F-43m", "cell": {"a": 4.55}, "sites": [["B", "4a", 0, 0, 0], ["P", "4c", 0.25, 0.25, 0.25]]}}, "measured": ["Measured at an unlisted temperature: a = 4.538 Å (Wyckoff, Crystal Structures, volume 1, 1963; COD 9008835). The relaxed volume is 3.1% smaller.", "The calculation began from the structure of COD 1541726 (Nature (London) 179, 1075, 1957)."], "notes_on_the_results": {"notes": ["Relaxed BP: space group F-43m, 2 atoms in the primitive cell, 11.32 Å³ per atom, 3.06 g/cm³", "Neighbours: B has 4 P at 1.94 Å. P has 4 B at 1.94 Å.", "Formation energy: −0.453 eV per atom, from α-rhombohedral B (space group R-3m) and black P (space group Cmce; measured enthalpies start from red P or else from white P, which lies higher).", "Magnetism: no moments survive from a start with parallel spins.", "Band gap (LDA): 1.14 eV, indirect, from Γ to a point near k = (0.83, 0, 0). The least direct gap is 3.43 eV, at Γ. Here k is in the reciprocal axes of the conventional cell."]}, "run_times": {"this_calculation": ["LDA single point, 2 runs (2 atoms): 1 s (7×7×7 k-mesh, spin-polarised) and 1 s (12×12×12 k-mesh) on 4 vCPUs (Intel Xeon).", "LDA relaxation (2 atoms, 7×7×7 k-mesh, 4 steps): 2 s on 4 vCPUs (Intel Xeon).", "LDA single point with band energies, 2 runs (2 atoms, 7×7×7 k-mesh): 1 s (bands at 97 k-points) and 1 s (bands at 13 k-points) on 4 vCPUs (Intel Xeon).", "Together these used 24 vCPU-seconds."]}}